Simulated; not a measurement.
{"formula": "Cs2PbO3", "space_group": "Cmcm", "property": "refractive index and optical absorption", "method": {"name": "r²SCAN by independent particles, moved to HSE06's gap, without excitons, local fields, phonons or spin–orbit coupling", "program": "dft", "known_error": "In our tests on 54 crystals with direct gaps over 1.2 eV, it missed the refractive index measured below the gap by 3% on average, while Abbe numbers were about a quarter too high, and absorption near the edge was often only half the measured."}, "notes": ["If p, d or f levels of Pb form a band edge, spin–orbit coupling mixes them, which can brighten a weak or forbidden transition, though not one that parity forbids, and can shrink the spread between polarisations.", "The onsets share the error of HSE06's gap. In our tests on 150 semiconductors to which it gave 1 to 4 eV, HSE06 missed the measured gap by 0.3 eV on average, and was up to about 1 eV too narrow in ionic ones.", "The remaining notes are on the crystal's structure and ground state.", "The gap in r²SCAN is typically 20 to 30% too narrow, by our tests."], "structure": {"cell": {"a": 11.381, "b": 7.843, "c": 6.087}, "sites": [["Cs", "8g", 0.1627, 0.1459, 0.25], ["Pb", "4c", 0, 0.5889, 0.25], ["O", "4c", 0, 0.849, 0.25], ["O", "8e", 0.3757, 0, 0]], "relaxed_in": "r²SCAN", "starting_structure": "a calculated one from the Materials Project"}, "values": {"refractive_index_at_long_wavelengths": 1.93, "electronic_permittivity": 3.74, "refractive_index_at_589_nm": 2.02, "refractive_index_at_589_nm_by_polarisation": {"along a": 1.99, "along b": 2.02, "along c": 2.03}, "birefringence_at_long_wavelengths": 0.029, "birefringence_at_589_nm": 0.043, "abbe_number": 13, "onset_of_direct_absorption_at_1_per_μm_eV": 2.98, "onset_above_band_gap_eV": 0.11, "onset_of_direct_absorption_at_10_per_μm_eV": 3.49, "direct_absorption_at_589_nm_per_μm": 0, "efficiency_of_an_ideal_solar_cell_0.5_μm_thick_by_direct_absorption_percent": 4.7}, "ground_state": {"method": "r²SCAN", "program": "dft", "energy_above_hull_meV_per_atom": 0, "magnetic_order": "none"}, "notes_on_the_results": {"notes": ["Every transition is moved up by 0.84 eV, which makes the least direct gap 2.89 eV, as in HSE06. That is also its band gap, to within 0.02 eV.", "The transition across r²SCAN's least direct gap, at Γ, is weak: its Kane energy 2|p|²/m is 0.51 eV, as a mean over polarisations (0.00 along a, 0.00 along b and 1.5 along c). The first transition at that point whose mean Kane energy is 1 eV or more lies 0.35 eV higher.", "Some polarisation reaches 1 per μm at 2.90 eV, and at 3.24 eV all of them do, a spread of 0.33 eV. By axis, it is first reached at 3.13 eV along a, 3.24 eV along b and 2.90 eV along c.", "Up to 10 eV, the mean ε₂, smoothed, has peaks of 2.7 at 3.9 eV, 2.1 at 5.9 eV and 3.9 at 7.2 eV.", "Sunlight (AM1.5G) offers 2.6 mA/cm² above the band gap of 2.88 eV, of which a film 500 nm thick on a mirror, with no reflection at its front, absorbs 2.0. With only the radiative loss of a perfect absorber with that gap, a film's efficiency would be 4.7%."]}, "run_times": {"this_property": ["HSE06 single point with band energies (12 atoms, 36 k-points, bands at 5 k-points): 22 s on 16 vCPUs (AMD EPYC).", "r²SCAN single point with independent-particle optics, 2 runs (12 atoms, 72 k-points): 13 s (1 k-point for the optics, 21 empty bands) and 3.1 min (51 empty bands) on 4 vCPUs (AMD EPYC).", "Together these used 19 vCPU-minutes."]}}